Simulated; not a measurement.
{"formula": "BaTa2Se6", "space_group": "P-31m", "property": "band gap under pressure", "method": {"name": "r²SCAN+rVV10, from cells of slightly less and more volume with the shape and atoms relaxed, at 0 K", "program": "dft", "known_error": "In our tests of r²SCAN on nine mostly stiff crystals without moments, the gap's dE/d ln V was on average 1.0 eV from the measured one and its dE/dP 7 meV per GPa, though a soft crystal's error per GPa can be many times that."}, "notes": ["The slopes leave out spin–orbit coupling, which can change them.", "The remaining notes are on the crystal's structure and ground state.", "The gap in r²SCAN+rVV10 is typically 20 to 30% too narrow, by our tests."], "caution": "Some of these results are doubtful; see the notes after them.", "values": {"gap_slope_with_pressure_meV_per_GPa": null, "gap_slope_with_log_volume_eV": null, "least_direct_gap_slope_with_log_volume_eV": null, "hydrostatic_bulk_modulus_GPa": 33.2}, "structure": {"cell": {"a": 6.725, "c": 6.77}, "sites": [["Ba", "1a", 0, 0, 0], ["Ta", "2d", "1/3", "2/3", 0.5], ["Se", "6k", 0.4034, 0, 0.272]], "relaxed_in": "r²SCAN+rVV10", "starting_structure": "a calculated one from the Alexandria database"}, "ground_state": {"method": "r²SCAN+rVV10", "program": "dft", "energy_above_hull_meV_per_atom": 93, "band_gap_eV": 1.26, "band_gap_with_spin_orbit_eV": 1.18, "magnetic_order": "none"}, "notes_on_the_results": {"notes": ["With 2% less and more volume (steps of 0.02 in ln V), and the shape and atoms relaxed, the pressure changes by +0.71 and −0.62 GPa, which is a bulk modulus of 33.2 GPa. Each 1% of volume changes a by 0.10% and c by 0.80%.", "The r²SCAN+rVV10 gap changes by −45 meV when squeezed and by +33 meV when stretched. Those make no single slope. The squeezed side alone gives a dE/d ln V of 2.26 eV and the stretched side 1.64, and neither counts as a result.", "The least direct gap changes by −42 meV when squeezed and by +32 meV when stretched. Those make no single slope. The squeezed side alone gives a dE/d ln V of 2.10 eV and the stretched side 1.58, and neither counts as a result."]}, "run_times": {"this_property": ["r²SCAN+rVV10 relaxation in a fixed cell, 7 runs (9 atoms, 150 k-points): from 5 s (1 step) to 11 s (4 steps) on 16 vCPUs (AMD EPYC), summing to 54 s.", "r²SCAN+rVV10 single point with band energies, 3 runs (9 atoms, 4×4×4 k-mesh, bands at 37 k-points): 15 to 17 s each on 4 vCPUs (AMD EPYC), summing to 48 s.", "Together these used 18 vCPU-minutes."]}}